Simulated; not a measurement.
{"material": "amorphous SiO₂/largely crystalline HfO₂ with an oxide layer of Ti", "family": "dipole layers between amorphous silica and largely crystalline hafnia", "design": {"dopant": "Ti", "codopant": null, "share": 50}, "added_cations_1e14_per_cm2": {"Ti": 7.26}, "method": "Learned potentials made this structure. NEP89 quenched the two films, and PET-MAD relaxed them, and then, with every mass set to 25 u, melted the middle of the stack at 5000 K, held it at 3200 K for 4.5 ps, cooled it to 1400 K in 9 ps and then to 100 K, and relaxed it. r²SCAN at 500 eV (PAW, Γ point, dipole correction) then relaxed it for up to 12 steps, towards 0.12 eV/Å. Atoms tagged 0 stayed where the potentials put them, and those tagged 2 moved as one body. The undoped stacks' and crystalline oxides' values were calculated beforehand in the DFT code, with the same PAW files. A threshold shift is the vacuum step of a blank, which is the same stack with a layer of HfO₂, less this stack's.", "check_against_measurements": "This method missed its check: for six elements, differences between mean shifts were 0.32 V off, where 0.25 was allowed and predicting no change gives 0.44. That supports a large change's direction, and not its size. The other quantities are unchecked. Measured with Ti alone, in other stacks: about +0.25 V for 1 nm of its oxide (Maeng et al., Applied Physics Letters 96, 082905, 2010).", "limits": "There is no silicon channel, gate metal or fixed charge, and the layer was put at the interface by hand. The potentials have no explicit long-range electrostatics. PET-MAD's energies favour large dipoles more than r²SCAN's do, so it probably exaggerates differences between layers. The slab's free faces can set its gap. The melt's height is fixed by an assumed volume for each oxide, which the added thickness mostly repeats.", "note": "This is one small glass. Its step scatters from glass to glass by 0.6 to 1.2 V, depending on the layer, so only the mean of many is a prediction. A state's shares are as the DFT code divides it among the atoms, and another division would give other shares.", "zero_of_the_shifts": "The blank only adds HfO₂ to HfO₂, which should shift nothing, yet its vacuum step lies 0.26 ± 0.05 V from that of the stack with no layer, for an unknown cause. So the zero of these shifts is unsure by about that much, and those from the blank were mostly more negative than the measured ones. This layer's mean shift is negative from the blank and positive from the stack with no layer, so the calculation doesn't show which way it moves a threshold.", "threshold_shift_of_all_cells_V": {"mean": -0.029, "standard_error": 0.062, "cells": 127, "mean_from_the_stack_with_no_layer": 0.234}, "r2SCAN": {"vacuum_step_hafnia_less_silica_eV": -1.014, "slab_gap_eV": 3.431, "highest_filled_state_shares": {"O": 0.95, "Si": 0.0, "Hf": 0.03, "Ti": 0.02}, "lowest_empty_state_shares": {"O": 0.22, "Si": 0.0, "Hf": 0.06, "Ti": 0.72}, "threshold_shift_V": -0.012, "largest_force_left_eV_per_angstrom": 0.079, "dopants": {"Ti": {"effective_coordination_number": 4.11, "oxygen_bond_angstrom": 1.853, "share_of_its_oxygens_on_Si": 0.08, "share_of_its_oxygens_on_Hf": 0.69}}, "Si_O_Si_bridges": 45, "oxygens_on_one_Si": 5, "O_O_bonds": 0}, "structure_from_the_learned_potentials": {"cell_angstrom": [10.5, 10.5, 29.0], "elements": "O Si O Si O O O O O O Si O Si O O O O Si O Si O O O Si O O Si O O O O Si Si Si O O Si O Si O O O O O O O Si Si Si O Si O Si Si O Si O O O O Si O Si Si O O O O O O Si O O Hf O O O O O O O Hf O O Hf O O Hf Hf Hf Hf O O O O O Hf O O O O O Hf O Hf Hf Hf O Hf O Hf Hf O O O Hf O Hf Hf O O O O Hf O O O O O O Hf O O Hf O O Hf O O Hf Hf O O O O O Ti O Ti O Ti O O O Ti O Ti O O O Ti O O Ti Ti O O O", "tags": "100011000101101101011011100110011111000111001110001001111000010000000100112112122211122211122211212112212121122112112112212212222112221121122211111111111111111111111111", "positions_angstrom": [[1.105, 3.234, 10.212], [8.499, 0.38, 6.469], [6.005, 5.307, 8.061], [9.253, 5.872, 7.004], [6.438, 1.735, 12.091], [6.894, 3.644, 10.081], [2.183, 1.842, 8.25], [8.112, 10.235, 7.912], [0.698, 2.908, 6.33], [6.123, 9.013, 9.268], [9.8, 2.844, 7.177], [10.19, 6.76, 10.769], [0.978, 1.889, 9.335], [5.594, 0.103, 7.443], [2.833, 3.554, 12.072], [9.081, 1.262, 14.137], [1.512, 9.627, 7.918], [6.43, 8.341, 10.689], [10.091, 1.973, 8.513], [9.128, 7.501, 9.8], [4.363, 4.016, 9.816], [7.318, 10.379, 5.457], [6.857, 0.936, 9.795], [4.03, 4.426, 11.368], [6.948, 9.552, 11.695], [7.854, 5.862, 6.172], [1.434, 7.113, 6.155], [0.822, 0.588, 10.284], [2.822, 8.199, 9.889], [1.994, 0.681, 5.889], [9.397, 4.352, 7.543], [10.242, 10.15, 11.023], [9.311, 2.052, 12.813], [1.222, 3.54, 11.798], [0.214, 6.991, 13.604], [5.081, 7.748, 11.258], [5.011, 2.874, 6.254], [5.503, 6.865, 5.954], [4.252, 7.87, 5.962], [7.629, 7.311, 10.407], [0.314, 9.563, 12.362], [8.93, 0.809, 11.523], [9.069, 6.907, 8.268], [4.816, 9.271, 5.246], [9.52, 9.107, 10.003], [3.391, 5.904, 11.291], [6.776, 3.314, 11.697], [2.5, 8.381, 8.31], [2.096, 2.129, 6.645], [8.59, 2.023, 6.447], [3.467, 7.525, 11.253], [5.71, 4.23, 5.673], [5.738, 3.947, 8.938], [10.081, 6.22, 12.318], [8.492, 6.286, 12.681], [7.236, 0.582, 11.317], [0.443, 4.859, 12.24], [1.685, 7.072, 7.774], [0.053, 6.23, 6.036], [9.991, 10.393, 6.163], [1.025, 9.971, 6.388], [5.471, 4.192, 12.17], [6.66, 10.376, 8.625], [6.28, 5.552, 6.46], [3.852, 8.416, 7.429], [5.303, 1.534, 5.372], [3.381, 3.003, 6.22], [5.571, 2.79, 7.799], [1.128, 8.597, 5.56], [0.374, 2.369, 12.559], [5.718, 0.02, 5.82], [2.946, 6.941, 5.469], [6.098, 3.68, 18.036], [10.105, 9.191, 19.198], [6.439, 9.278, 21.934], [4.798, 7.812, 19.619], [3.116, 8.145, 17.82], [6.437, 4.031, 21.935], [3.942, 6.795, 15.444], [8.19, 3.705, 23.746], [8.189, 8.957, 23.747], [4.687, 5.146, 22.229], [2.807, 8.123, 12.573], [9.738, 1.546, 17.907], [9.984, 2.1, 19.748], [9.938, 9.28, 21.931], [1.196, 1.263, 23.694], [8.188, 10.394, 22.221], [3.004, 4.025, 19.423], [2.866, 1.102, 19.493], [6.217, 3.266, 19.902], [9.941, 1.305, 21.74], [4.69, 1.263, 23.693], [2.936, 4.032, 21.936], [7.877, 2.272, 19.57], [1.196, 7.524, 15.787], [4.69, 10.393, 22.222], [4.616, 5.125, 20.146], [1.186, 3.703, 23.754], [0.522, 4.783, 15.972], [8.588, 3.598, 16.378], [6.438, 6.556, 21.744], [2.938, 7.809, 23.326], [8.048, 5.258, 20.124], [2.938, 2.556, 23.321], [6.986, 4.764, 16.574], [9.939, 2.559, 23.322], [6.667, 6.3, 17.834], [1.342, 8.726, 13.908], [1.184, 8.956, 23.748], [1.188, 5.144, 22.228], [9.97, 5.964, 19.51], [5.667, 1.007, 17.844], [2.941, 1.309, 21.734], [8.766, 0.006, 19.973], [2.898, 7.044, 19.648], [4.684, 3.703, 23.75], [6.791, 7.195, 19.52], [4.796, 9.482, 18.234], [9.942, 4.028, 21.935], [8.181, 1.266, 23.691], [1.053, 0.088, 20.012], [1.194, 6.516, 23.698], [1.187, 10.396, 22.221], [8.777, 7.722, 19.676], [2.943, 6.559, 21.741], [2.937, 9.284, 21.939], [9.938, 6.555, 21.744], [8.19, 6.515, 23.699], [1.417, 5.311, 20.166], [7.696, 0.497, 18.169], [6.437, 1.306, 21.735], [4.69, 8.953, 23.747], [6.439, 7.807, 23.326], [2.877, 0.175, 17.693], [9.45, 9.584, 17.395], [9.939, 7.811, 23.323], [6.76, 9.194, 18.685], [3.387, 2.894, 17.815], [6.436, 2.558, 23.319], [8.19, 5.145, 22.226], [4.689, 6.513, 23.703], [9.915, 6.519, 17.605], [8.311, 3.298, 12.348], [6.137, 7.796, 13.912], [8.241, 6.175, 15.403], [10.197, 6.317, 15.865], [3.076, 9.492, 14.785], [4.62, 8.425, 14.865], [10.116, 3.968, 18.695], [2.248, 0.721, 15.992], [4.376, 2.555, 20.069], [1.136, 2.107, 16.258], [5.576, 3.754, 15.64], [9.238, 10.345, 15.512], [0.998, 7.731, 19.577], [7.856, 7.366, 14.054], [2.823, 5.653, 18.112], [7.764, 0.564, 16.202], [0.702, 10.247, 15.171], [4.84, 2.451, 16.74], [5.304, 9.069, 16.299], [1.531, 2.642, 19.832], [2.675, 6.844, 16.666], [10.239, 3.234, 16.941], [4.326, 10.36, 20.054], [8.809, 8.834, 14.576], [3.824, 1.544, 15.53]]}, "structure_after_r2SCAN": {"cell_angstrom": [10.5, 10.5, 29.0], "elements": "O Si O Si O O O O O O Si O Si O O O O Si O Si O O O Si O O Si O O O O Si Si Si O O Si O Si O O O O O O O Si Si Si O Si O Si Si O Si O O O O Si O Si Si O O O O O O Si O O Hf O O O O O O O Hf O O Hf O O Hf Hf Hf Hf O O O O O Hf O O O O O Hf O Hf Hf Hf O Hf O Hf Hf O O O Hf O Hf Hf O O O O Hf O O O O O O Hf O O Hf O O Hf O O Hf Hf O O O O O Ti O Ti O Ti O O O Ti O Ti O O O Ti O O Ti Ti O O O", "tags": "100011000101101101011011100110011111000111001110001001111000010000000100112112122211122211122211212112212121122112112112212212222112221121122211111111111111111111111111", "positions_angstrom": [[1.119, 3.249, 10.191], [8.499, 0.38, 6.469], [6.005, 5.307, 8.061], [9.253, 5.872, 7.004], [6.448, 1.756, 12.082], [6.901, 3.653, 10.068], [2.183, 1.842, 8.25], [8.112, 10.235, 7.912], [0.698, 2.908, 6.33], [6.125, 9.014, 9.262], [9.8, 2.844, 7.177], [10.206, 6.789, 10.737], [0.98, 1.898, 9.332], [5.594, 0.103, 7.443], [2.844, 3.563, 12.06], [9.104, 1.289, 14.1], [1.512, 9.627, 7.918], [6.434, 8.358, 10.689], [10.091, 1.973, 8.513], [9.126, 7.521, 9.789], [4.366, 4.009, 9.813], [7.318, 10.379, 5.457], [6.848, 0.948, 9.782], [4.043, 4.432, 11.362], [6.967, 9.577, 11.676], [7.854, 5.862, 6.172], [1.434, 7.113, 6.155], [0.83, 0.595, 10.271], [2.834, 8.203, 9.877], [1.994, 0.681, 5.889], [9.397, 4.352, 7.543], [10.228, 10.173, 10.998], [9.325, 2.082, 12.784], [1.237, 3.561, 11.776], [0.205, 7.037, 13.546], [5.083, 7.773, 11.257], [5.011, 2.874, 6.254], [5.503, 6.865, 5.954], [4.252, 7.87, 5.962], [7.63, 7.327, 10.4], [0.29, 9.58, 12.332], [8.936, 0.839, 11.491], [9.069, 6.907, 8.268], [4.816, 9.271, 5.246], [9.501, 9.131, 9.979], [3.41, 5.909, 11.266], [6.787, 3.334, 11.685], [2.5, 8.381, 8.31], [2.096, 2.129, 6.645], [8.59, 2.023, 6.447], [3.475, 7.528, 11.236], [5.71, 4.23, 5.673], [5.738, 3.947, 8.938], [10.088, 6.236, 12.278], [8.501, 6.274, 12.633], [7.244, 0.608, 11.301], [0.463, 4.884, 12.205], [1.685, 7.072, 7.774], [0.053, 6.23, 6.036], [9.991, 10.393, 6.163], [1.025, 9.971, 6.388], [5.487, 4.214, 12.156], [6.66, 10.376, 8.625], [6.28, 5.552, 6.46], [3.852, 8.416, 7.429], [5.303, 1.534, 5.372], [3.381, 3.003, 6.22], [5.571, 2.79, 7.799], [1.128, 8.597, 5.56], [0.386, 2.39, 12.525], [5.718, 0.02, 5.82], [2.946, 6.941, 5.469], [6.062, 3.832, 17.948], [10.134, 9.358, 19.154], [6.46, 9.477, 21.839], [4.829, 7.978, 19.515], [3.139, 8.314, 17.742], [6.458, 4.23, 21.84], [4.091, 6.911, 15.412], [8.211, 3.904, 23.651], [8.21, 9.156, 23.652], [4.708, 5.344, 22.134], [2.786, 8.126, 12.533], [9.767, 1.661, 17.848], [10.011, 2.275, 19.664], [9.959, 9.478, 21.836], [1.217, 1.462, 23.599], [8.209, 10.593, 22.126], [3.017, 4.194, 19.321], [2.883, 1.278, 19.398], [6.242, 3.439, 19.82], [9.962, 1.504, 21.645], [4.711, 1.462, 23.598], [2.956, 4.231, 21.841], [7.884, 2.436, 19.458], [1.268, 7.567, 15.67], [4.71, 10.592, 22.127], [4.604, 5.332, 20.049], [1.207, 3.902, 23.659], [0.43, 4.823, 15.816], [8.514, 3.647, 16.335], [6.459, 6.754, 21.649], [2.959, 8.008, 23.23], [8.06, 5.42, 20.027], [2.959, 2.755, 23.226], [6.952, 4.88, 16.484], [9.96, 2.758, 23.227], [6.7, 6.449, 17.737], [1.365, 8.773, 13.864], [1.205, 9.155, 23.653], [1.209, 5.343, 22.133], [9.994, 6.117, 19.405], [5.683, 1.159, 17.741], [2.962, 1.508, 21.639], [8.773, 0.166, 19.902], [2.93, 7.208, 19.56], [4.705, 3.902, 23.654], [6.817, 7.356, 19.413], [4.817, 9.645, 18.154], [9.962, 4.227, 21.84], [8.202, 1.465, 23.596], [1.076, 0.269, 19.937], [1.215, 6.715, 23.603], [1.208, 10.594, 22.126], [8.81, 7.869, 19.557], [2.964, 6.758, 21.646], [2.958, 9.482, 21.844], [9.959, 6.754, 21.649], [8.211, 6.714, 23.604], [1.441, 5.486, 20.06], [7.701, 0.654, 18.102], [6.458, 1.505, 21.64], [4.71, 9.152, 23.652], [6.46, 8.006, 23.231], [2.895, 0.323, 17.606], [9.525, 9.694, 17.326], [9.96, 8.01, 23.228], [6.783, 9.358, 18.601], [3.363, 3.024, 17.732], [6.457, 2.757, 23.224], [8.211, 5.344, 22.131], [4.71, 6.711, 23.608], [9.994, 6.634, 17.501], [8.322, 3.323, 12.324], [6.204, 7.883, 13.836], [8.261, 6.23, 15.344], [10.217, 6.406, 15.758], [3.12, 9.56, 14.704], [4.697, 8.555, 14.801], [10.121, 4.107, 18.585], [2.248, 0.834, 15.902], [4.397, 2.742, 19.971], [1.109, 2.196, 16.151], [5.551, 3.869, 15.538], [9.278, 10.384, 15.503], [1.028, 7.901, 19.489], [7.903, 7.418, 13.99], [2.846, 5.816, 18.004], [7.791, 0.63, 16.139], [0.745, 10.305, 15.105], [4.818, 2.577, 16.643], [5.37, 9.245, 16.212], [1.546, 2.817, 19.752], [2.768, 7.007, 16.58], [10.195, 3.321, 16.839], [4.345, 10.539, 19.957], [8.884, 8.848, 14.568], [3.814, 1.667, 15.423]]}, "run_times": ["melt and quench of 2 cells with the learned potential PET-MAD, 64 runs (168 atoms): 2,288 to 5,323 s each on 4 vCPUs (AMD EPYC, Intel Xeon).", "r²SCAN relaxation, 128 runs (168 atoms): 71 to 881 s each on 16 vCPUs (AMD EPYC, Intel Xeon).", "HSE06 single point, 4 runs (168 atoms): 429 to 846 s each on 16 vCPUs (AMD EPYC, Intel Xeon)."]}